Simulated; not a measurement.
{"formula": "V3Ir", "space_group": "Pm-3n", "property": "relaxed structure and ground state", "method": {"name": "vdW-DF3-opt2", "program": "VASP 6.6.1", "in_general": "The crystal is relaxed with density functional theory in VASP, a plane-wave PAW code, using vdW-DF3-opt2, a nonlocal van der Waals functional, with spin. DFT starts from a learned potential's guess (PET-MAD or PET-OMat) where that lies near the starting structure, and from the starting structure too where the guess goes far. A few collinear magnetic orders are tried wherever a moment survives, and the relaxation keeps the starting symmetry unless such an order lowers it. All this is at 0 K, for perfectly ordered crystals, without zero-point energy, spin–orbit coupling or a Hubbard U. VASP gives the energies, forces and stresses, and our own optimiser moves the atoms and the cell, with the stress corrected for the finite cutoff."}, "values": {"volume_Å3_per_atom": 13.4, "density_g_per_cm3": 10.69, "formation_energy_eV_per_atom": -0.498, "band_gap_eV": 0.0, "magnetic_order": "none"}, "structure": {"cell": {"a": 4.751}, "sites": [["V", "6c", 0.25, 0, 0.5], ["Ir", "2a", 0, 0, 0]], "relaxed_in": "vdW-DF3-opt2", "starting_structure": "a measured one from the Crystallography Open Database", "before_relaxation": {"space_group": "Pm-3n", "cell": {"a": 4.786}, "sites": [["V", "6c", 0.25, 0, 0.5], ["Ir", "2a", 0, 0, 0]]}}, "measured": ["Measured at an unlisted temperature: a = 4.786 Å (Giessen et al., Journal of the Less-Common Metals 13, 62, 1967; COD 1523683). The relaxed volume is 2.2% smaller."], "notes_on_the_results": {"notes": ["Relaxed V₃Ir: space group Pm-3n, 8 atoms in the primitive cell, 13.40 Å³ per atom, 10.69 g/cm³", "Neighbours: V has 10 V (2 at 2.38 and 8 at 2.91 Å) and 4 Ir at 2.66 Å. Ir has 12 V at 2.66 Å [icosahedron].", "Formation energy: −0.498 eV per atom, from bcc V (space group Im-3m) and fcc Ir (space group Fm-3m).", "Magnetism: no moments. No lower state came from starting with parallel or opposed spins.", "Band gap (vdW-DF3-opt2): none, so it is a metal. The density of states at the Fermi level, averaged over about 0.1 eV, is 0.59 per eV per atom."]}, "run_times": {"this_calculation": ["VASP, vdW-DF3-opt2 single point, 7 runs (8 atoms): from 39 s (54 k-points, spin-polarised, light settings) to 1.7 min (256 k-points, spin-polarised, light settings) on 16 vCPUs, summing to 7.6 min.", "VASP, vdW-DF3-opt2 single point, 3 runs (16 atoms, 128 k-points, spin-polarised, light settings): 3.0 to 4.2 min each on 32 vCPUs, summing to 11 min.", "The learned potential PET-OMat, finite-difference Hessian to precondition DFT's relaxation (8 atoms): 12 s on 4 vCPUs (AMD EPYC).", "VASP, vdW-DF3-opt2 relaxation (8 atoms, 256 k-points, 3 steps): 86 s on 16 vCPUs (Intel Xeon).", "VASP, vdW-DF3-opt2 single point with band energies (8 atoms, 500 k-points, bands at 72 k-points): 1.8 min on 16 vCPUs (AMD EPYC).", "Together these used 8.9 vCPU-hours."]}}